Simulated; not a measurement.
{"property": "adsorption energy", "adsorbate": "F2", "adsorbate_name": "fluorine", "adsorbate_formula": "F2", "surface": "TiN(111), with a full layer of O in the places of the next N", "series": ["Adsorption of fluorinating gases on TiN(111), with a full layer of O in the places of the next N, changing the gas", "Adsorption of F2 on TiN(111), changing how the surface is ended"], "definition": "The energy of the slab with one adsorbate, less those of the relaxed clean slab and the free adsorbate, so that a negative one means binding. It has no zero-point, thermal or spin–orbit term.", "method": "Plane-wave PAW DFT, with a dipole correction and Gaussian smearing of 0.2 eV, extrapolated to none. r²SCAN+rVV10 relaxed the slabs at a cutoff of 570 eV with a shifted 2×2 mesh, and their energies are single points with a shifted 3×3 mesh. rev-vdW-DF2 and vdW-DF2 each relaxed the lowest structure and its references again, with no search of its own (so a looser form may be lower in it) and with the slab scaled to its own lattice, at 510 eV (570 for vdW-DF2). The free adsorbate is in a box, at Γ with 0.01 eV of smearing. The DFT code's cutoffs are the middle of a smooth edge, and its single points have its search for lower electronic states. The slab's runs have no spin.", "slab": "The slab was cut from the bulk crystal, with 7 atomic layers, of which 4 are Ti. The lowest 3 are held at the bulk's places. A held layer of O covers its back. Its cell has 48 Ti, 36 N and 24 O, and one adsorbate on one side, which is 1.08 per nm².", "search": "The learned potential PET-MAD with D3 and another learned potential proposed poses from 208 starts and 24 further moves. DFT took a few steps in 12 trials, and went on to relax 6. The search was for the whole molecule, and didn't look for its reactions, whose products may lie much lower. Starts were put in contact, so a barrier may lie between the gas and a structure here.", "known_errors": "This sort of face wasn't checked against measurements. On others r²SCAN+rVV10 mostly bound small adsorbates too strongly, with mean errors of 23% for atoms, radicals and CO on bare metals, 31% for other molecules there and 41% on bare conducting compounds. Against the RPA on its own structures, on Cu, Ru, Mo and TiN, r²SCAN+rVV10 bound molecules more strongly by 0.42 eV on average (44%, in 38 cases), and atoms and radicals by 0.45 eV (12%, in 17). rev-vdW-DF2 did so by 21% and 13%. In 70 random cases, two searches that were at least as thorough as this one differed by over 0.05 eV in five (by up to 1.2 eV, or about 50%), and in a sixth only one of them found a minimum with the molecule whole. So a lower structure is missed in a few per cent or more. In 25 cases, 1.3 to 2 times the area moved the energy by 0.02 eV on average (1%), and 0.19 at most. On ten metallic faces two more held layers moved CO's and O's energies by 0.06 eV on average (2%), and by 0.13 at most.", "notes": ["The full, ordered layer is an idealised ending."], "adsorption_energy_eV": {"r²SCAN+rVV10": -0.15, "rev-vdW-DF2": null, "vdW-DF2": null}, "why_null": {"rev-vdW-DF2": "It didn't keep this form in that functional. It is split into 2 × F (bonded to the surface's Ti). Within the adsorbate 1 F–F bond opened. Within the slab 3 Ti–N bonds opened.", "vdW-DF2": "It didn't keep this form in that functional. It is split into 2 × F (bonded to the surface's Ti). Within the adsorbate 1 F–F bond opened. Within the slab 3 Ti–N and 1 Ti–O bonds opened."}, "lower_product_from_another_start": {"about": "So in r²SCAN+rVV10 the whole adsorbate is at best metastable. The barrier to this wasn't calculated and may be high, and other products may lie lower.", "binding": "It is split into 2 × F (bonded to the surface's Ti). Within the adsorbate 1 F–F bond opened. Within the slab 6 Ti–N bonds opened.", "energy_from_the_same_zero_eV": {"r²SCAN+rVV10": -8.43, "rev-vdW-DF2": -7.9, "vdW-DF2": -9.46}}, "in_r²SCAN+rVV10": {"geometry": {"about": "A bond here is a distance within 0.4 Å of the sum of two covalent radii, or 0.3 Å with H.", "binding": "No atom of it is within bonding distance of the surface, and it has no ordinary hydrogen bond.", "pair_that_comes_nearest_to_a_bond_ang": {"adsorbate F to surface Ti": 3.17}, "height_of_its_lowest_F_over_the_outermost_O_ang": 2.18, "its_most_changed_bonds_free_and_adsorbed_ang": {"F–F": [[1.397, 1.423]]}, "largest_move_in_the_slab_but_for_H_ang": {"Ti": 0.01}, "shortest_distance_to_its_periodic_images_ang": 9.57}, "parts_of_the_energy_eV": {"straining_the_slab": 0.0, "straining_the_adsorbate": 0.01, "joining_the_two_in_those_shapes": -0.16}, "rVV10's_term_within_the_whole_eV": -0.08, "bader_charges_e": {"net_on_the_adsorbate's_atoms": -0.06}, "dipole_of_the_free_adsorbate_debye": 0.0, "work_function_clean_and_covered_eV": [5.64, 5.82], "d_band_centre_of_the_clean_site_from_the_fermi_level_eV": {"Ti": 0.69}, "vibrations": {"about": "Harmonic and unscaled. The slab is fixed. Modes against the surface are rough, and those under 100 cm⁻¹ aren't listed.", "free_per_cm": [1048], "adsorbed_per_cm": [712, 112, 104], "change_of_zero_point_energy_on_adsorption_eV": 0.0}, "structure": {"about": "In Å, from the slab's nearest atom, with z along the outward normal.", "cell_ang": [[10.347, 0.0, 0.0], [-5.174, 8.961, 0.0], [0.0, 0.0, 26.0]], "adsorbate": ["F 0.53 -0.94 2.18", "F 0.95 -1.67 3.33"], "nearest_atoms_of_the_slab": ["O 0.00 0.00 0.00", "O 0.00 -3.00 0.00", "O 2.59 -1.50 0.00", "Ti 0.87 -1.49 -0.92", "O -2.59 -1.50 0.00", "O 2.59 1.49 0.00", "Ti -1.72 0.01 -0.93", "Ti 0.87 1.50 -0.93", "Ti -1.72 -2.98 -0.92", "Ti 3.46 0.01 -0.92"]}}, "orbital_levels_from_the_vacuum_eV": {"about": "An empty level within 1.2 eV of the vacuum is left out.", "r²SCAN+rVV10": {"free_adsorbate": {"highest_filled": -9.88, "lowest_empty": -5.14}}}, "runs_below": "They are those on the slab with its adsorbate, and any that ran out of memory. The references' had like inputs, and are left out with their warnings. The first steps were stopped after six on purpose, which the DFT code can call a failure.", "run_times": ["relaxations with a learned potential, and not DFT (110 atoms): 17 s on one shared H100.", "search for poses with the learned potential PET-MAD-S 1.6.0 and D3 (110 atoms): 720 s on 16 vCPUs (AMD EPYC).", "r²SCAN+rVV10 first steps from several poses in the DFT code, 4 runs (110 atoms): 230 to 730 s each on 8 vCPUs (AMD EPYC, Intel Xeon).", "r²SCAN+rVV10 relaxation, 4 runs (110 atoms): 82 to 156 s each on 8 vCPUs (AMD EPYC, Intel Xeon).", "r²SCAN+rVV10 forces at displaced structures, for vibrations, in the DFT code (110 atoms): 669 s on 8 vCPUs (AMD EPYC).", "r²SCAN+rVV10 single point, 5 runs (110 atoms): 291 to 943 s each on 8 vCPUs (AMD EPYC, Intel Xeon).", "rev-vdW-DF2 relaxation, 2 runs (110 atoms): 261 to 1,426 s each on 8 vCPUs (Intel Xeon).", "rev-vdW-DF2 single point, 2 runs (110 atoms): 86 to 170 s each on 8 vCPUs (AMD EPYC, Intel Xeon).", "vdW-DF2 relaxation, 2 runs (110 atoms): 125 to 583 s each on 8 vCPUs (AMD EPYC).", "vdW-DF2 single point, 2 runs (110 atoms): 135 to 153 s each on 8 vCPUs (AMD EPYC, Intel Xeon)."]}